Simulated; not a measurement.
{"formula": "PbGa2Br4", "space_group": "Cmmm", "property": "refractive index and optical absorption", "method": {"name": "r²SCAN with spin–orbit coupling, by independent particles, with the shift that would give HSE06's gap without the coupling, and without excitons, local fields or phonons", "program": "dft", "known_error": "In our tests it missed 15 measured gaps of compounds of Tl, Pb or Bi by 0.4 eV on average, mostly too low, and eight refractive indices were 4% too high."}, "notes": ["Each transition is smeared by 0.1 eV, which limits how well an onset is placed.", "In our tests on five halides of Tl or Pb, HSE06's gap with the coupling was 0.4 to 1.0 eV narrower than the measured one.", "The remaining notes are on the crystal's structure and ground state.", "Without spin–orbit coupling, the gap in r²SCAN+rVV10 of a compound of Pb, Bi or Po can be far wider than the real one, as it is in PbTe and Bi₂Te₃.", "With spin–orbit coupling a gap in r²SCAN+rVV10 is usually too narrow, so it needn't be nearer the real one than the gap without."], "caution": "Some of these results are doubtful; see the notes after them.", "structure": {"cell": {"a": 8.578, "b": 12.343, "c": 4.413}, "sites": [["Pb", "2a", 0, 0, 0], ["Ga", "4f", 0.25, 0.25, 0.5], ["Br", "4h", 0.2458, 0, 0.5], ["Br", "4i", 0, 0.2467, 0]], "relaxed_in": "r²SCAN+rVV10", "starting_structure": "a calculated one, made by putting other elements into a structure from the Materials Project or the Crystallography Open Database and relaxing it with the learned potential PET-OMat"}, "values": {"refractive_index_at_long_wavelengths": 2.37, "electronic_permittivity": 5.6, "refractive_index_at_589_nm": 2.63, "refractive_index_at_589_nm_by_polarisation": {"along a": 2.6, "along b": 2.62, "along c": 2.66}, "birefringence_at_long_wavelengths": 0.053, "birefringence_at_589_nm": 0.057, "abbe_number": null, "onset_of_direct_absorption_at_1_per_μm_eV": 2.05, "onset_above_band_gap_eV": 0.58, "onset_of_direct_absorption_at_10_per_μm_eV": 3.15, "direct_absorption_at_589_nm_per_μm": 1.4, "efficiency_of_an_ideal_solar_cell_0.5_μm_thick_by_direct_absorption_percent": 16.4}, "ground_state": {"method": "r²SCAN+rVV10", "program": "dft", "energy_above_hull_meV_per_atom": 124, "magnetic_order": "none"}, "notes_on_the_results": {"notes": ["Every transition is moved up by 0.34 eV, which without the coupling would make the least direct gap 1.89 eV, as in HSE06. The coupling narrows r²SCAN's least direct gap by 0.36 eV, to 1.20 eV, which the shift makes 1.53 eV. It narrows r²SCAN's band gap by 0.36 eV, and the same change turns the 1.82 eV in HSE06 into 1.46 eV.", "Direct absorption that is under 1 per μm, but can still matter in a thick piece, begins at the least direct gap of 1.53 eV.", "Some polarisation reaches 1 per μm at 2.02 eV, and at 2.11 eV all of them do, a spread of 0.09 eV. By axis, it is first reached at 2.02 eV along a, 2.11 eV along b and 2.04 eV along c.", "Up to 9 eV, the mean ε₂, smoothed by 0.1 eV, has peaks of 10 at 4.9 eV and 7.1 at 6.0 eV.", "Light of 589 nm lies above the direct gap, so the index there is the real part of a complex one, which we haven't tested and which can change fast with the wavelength. The mean index rises by 0.1499 from 656 to 486 nm, for an Abbe number of 10.9, which doesn't count, since the crystal absorbs at or near those wavelengths.", "Sunlight (AM1.5G) offers 30.4 mA/cm² above the band gap of 1.46 eV, of which a film 500 nm thick on a mirror, with no reflection at its front, absorbs 15.5 by direct transitions. With only the radiative loss of a perfect absorber with that gap, a film's efficiency would be 16.4%.", "Without the coupling, by the same functional and shift, absorption would reach 1 per μm at 2.00 eV, which is 0.18 eV above its band gap of 1.82 eV; the spread between polarisations would be 0.15 eV; at 589 nm the absorption would be 1.5 per μm and the index 2.58; a film's efficiency would be 19.9%."]}, "run_times": {"this_property": ["r²SCAN single point, 2 runs (7 atoms): 6 s (45 k-points) and 9 s (180 k-points) on 4 vCPUs (Intel Xeon).", "r²SCAN single point with band energies, 2 runs (7 atoms, 45 k-points): 9 s (bands at 72 k-points) and 9 s (bands at 22 k-points) on 4 vCPUs (Intel Xeon).", "HSE06 single point with band energies (7 atoms, 90 k-points, bands at 2 k-points): 24 s on 16 vCPUs (Intel Xeon 6975P-C).", "r²SCAN+SOC single point with band energies (7 atoms, 45 k-points, with a search for the band edges over many further k-points): 4 s on 16 vCPUs (Intel Xeon).", "r²SCAN+SOC single point with independent-particle optics (7 atoms, 54 k-points, 3,456-point k-mesh for the optics, 150 bands): 7.5 min on 16 vCPUs (Intel Xeon).", "r²SCAN single point with independent-particle optics (7 atoms, 54 k-points, 3,456-point k-mesh for the optics, 75 bands): 46 s on 16 vCPUs (Intel Xeon).", "r²SCAN single point with independent-particle optics (7 atoms, 80 k-points, 20-point k-mesh for the optics, 75 bands, k·p interpolation between the k-points): 47 s on 4 vCPUs (Intel Xeon).", "Together these used 2.4 vCPU-hours."]}}